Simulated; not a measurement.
{"formula": "Ge2Sb2Te5", "space_group": "P-3m1", "property": "phonon spectrum", "method": {"name": "harmonic phonons by finite displacements in r²SCAN+rVV10", "program": "Our DFT code for the forces and phonopy 4.13 for the interpolation, with our own scripts for the force constants and sums", "known_error": "In our tests of r²SCAN, 11 of 136 crystals with a measured structure had an imaginary mode, and in 7 crystals whose lowest mode was at 20i to 73i cm⁻¹, VASP's lay within 9 cm⁻¹ of it."}, "notes": ["Those differ slightly, which adds to the error of any difference between the runs, and can by itself fail a check.", "The force constants are from frozen waves at 8 distinct wavevectors, on a superlattice that is at least 16 Å across.", "The LO–TO splitting is from Born charges and ε∞ found by perturbation theory in our DFT code with r²SCAN.", "The zone's boundary is listed only where a wave doubles the cell.", "The dispersion's lines are in the reciprocal axes of the conventional cell, and run from Γ up to the wave that doubles the primitive cell. A point with * is interpolated, which is least sure for the lowest branches, and can make a real mode imaginary. At ζ = 0 the longitudinal modes have their shift for that direction.", "A negative frequency is an imaginary one.", "The values leave out spin–orbit coupling.", "The remaining notes are on the crystal's structure and ground state.", "A crystal with this formula and space group has been made, but this one began from another, predicted structure, and needn't have the same arrangement of atoms.", "Without spin–orbit coupling, a narrow gap in r²SCAN+rVV10 of a compound of Sb, Te, Hg or Tl can be too wide as well as too narrow.", "With spin–orbit coupling a gap in r²SCAN+rVV10 is usually too narrow, so it needn't be nearer the real one than the gap without."], "caution": "Some of these results are doubtful; see the notes after them.", "values": {"has_imaginary_modes": true, "most_imaginary_frequency_cm-1": -55, "most_imaginary_at": "Γ", "highest_frequency_cm-1": 173, "optical_frequencies_at_gamma_cm-1": [-55, -55, 29, 29, 45, 52, 52, 70, 78, 78, 96, 96, 103, 107, 107, 110, 110, 111, 118, 118, 124, 162, 171, 173], "frequencies_at_zone_boundary_cm-1": {"A": [-36, -36, 19, 19, 19, 26, 26, 36, 53, 53, 74, 78, 78, 87, 87, 102, 107, 107, 113, 113, 117, 117, 119, 149, 162, 173, 173], "L": [9, 20, 48, 54, 56, 60, 69, 72, 72, 77, 82, 83, 86, 86, 88, 91, 94, 99, 105, 106, 110, 111, 114, 116, 136, 155, 161], "M": [11, 22, 45, 51, 60, 64, 70, 71, 72, 74, 74, 83, 85, 87, 88, 93, 99, 99, 104, 107, 108, 110, 114, 116, 133, 155, 161]}, "dispersion_cm-1": {"(ζ, 0, 0)": {"ζ = 0": [-55, 0, 0, 0, 29, 29, 45, 51, 52, 70, 78, 78, 96, 96, 103, 105, 107, 108, 110, 111, 118, 118, 124, 136, 162, 171, 173], "ζ = 1/4": [25, 33, 39, 41, 49, 51, 56, 60, 60, 65, 78, 78, 80, 86, 91, 91, 98, 99, 105, 106, 114, 114, 129, 135, 147, 153, 158], "ζ = 1/2": [11, 22, 45, 51, 60, 64, 70, 71, 72, 74, 74, 83, 85, 87, 88, 93, 99, 99, 104, 107, 108, 110, 114, 116, 133, 155, 161]}, "(ζ, ζ, 0)": {"ζ = 0": [-55, 0, 0, 0, 29, 29, 45, 51, 52, 70, 78, 78, 96, 96, 103, 105, 107, 108, 110, 111, 118, 118, 124, 136, 162, 171, 173], "ζ = 1/3*": [43, 51, 51, 55, 58, 67, 67, 73, 73, 79, 81, 81, 82, 82, 82, 95, 98, 98, 103, 111, 111, 113, 132, 132, 136, 136, 140], "ζ = 1/2": [11, 22, 45, 51, 60, 64, 70, 71, 72, 74, 74, 83, 85, 87, 88, 93, 99, 99, 104, 107, 108, 110, 114, 116, 133, 155, 161]}, "(0, 0, ζ)": {"ζ = 0": [-55, -55, 0, 0, 0, 29, 29, 45, 52, 52, 71, 78, 78, 96, 96, 103, 107, 107, 110, 110, 118, 118, 119, 147, 162, 173, 173], "ζ = 1/4*": [-47, -47, 10, 10, 12, 28, 28, 41, 53, 53, 73, 78, 78, 92, 92, 102, 107, 107, 111, 111, 118, 118, 119, 148, 162, 173, 173], "ζ = 1/2": [-36, -36, 19, 19, 19, 26, 26, 36, 53, 53, 74, 78, 78, 87, 87, 102, 107, 107, 113, 113, 117, 117, 119, 149, 162, 173, 173]}}, "density_of_states": {"bin_width_cm-1": 10, "percent_of_modes": [0, 0, 2, 5, 6, 9, 10, 11, 11, 9, 12, 9, 2, 4, 4, 4, 1, 0], "percent_imaginary": 0.2}, "mean_frequency_cm-1": null, "zero_point_energy_meV_per_atom": null, "vibrational_entropy_J_per_K_mol_atoms": null, "isochoric_heat_capacity_J_per_K_mol_atoms": null}, "measured": ["Measured on Ge2Sb2Te5 (alloy, P-3m1): highest zone-centre phonon 173.4 cm⁻¹ (Raman scattering at 633 nm)."], "structure": {"cell": {"a": 4.246, "c": 17.214}, "sites": [["Ge", "2d", "1/3", "2/3", 0.0993], ["Sb", "2c", 0, 0, 0.3134], ["Te", "1a", 0, 0, 0], ["Te", "2d", "1/3", "2/3", 0.4126], ["Te", "2d", "1/3", "2/3", 0.8038]], "relaxed_in": "r²SCAN+rVV10", "starting_structure": "a calculated one from the Materials Project"}, "ground_state": {"method": "r²SCAN+rVV10", "program": "our DFT code", "energy_above_hull_meV_per_atom": 17, "magnetic_order": "none"}, "notes_on_the_results": {"notes": ["There are imaginary modes at 2 of the 8 wavevectors that were calculated. The lowest calculated mode is 55i cm⁻¹ at Γ. It has 51% of its kinetic energy on Ge, 34% on Te and 15% on Sb, and moves the atoms mostly perpendicular to c. Ge moves furthest. So the crystal would distort at 0 K, unless zero-point motion prevents it. Heat can make such a structure stable, which harmonic phonons can't show.", "The optical frequencies at Γ are without the shift of the longitudinal modes, which takes none above the highest.", "The sums over the modes don't count as values, since they need every mode to be real. With every imaginary mode, which is 0.2% of all, taken as a real one of the same size, the sums over the zone give a mean frequency of 88 cm⁻¹, a zero-point energy of 16.3 meV per atom, and at 298 K an entropy of 48.7 and a heat capacity of 24.5 J/(K·mol of atoms)."]}, "run_times": {"this_property": ["Our DFT code, r²SCAN+rVV10 single point (9 atoms, 288 k-points): 17 s on 4 vCPUs (AMD EPYC).", "Our DFT code, r²SCAN+rVV10 single point, 45 runs: from 16 s (9 atoms, 288 k-points) to 2.6 min (36 atoms, 72 k-points) on 16 vCPUs (AMD EPYC), summing to 59 min.", "Our DFT code, r²SCAN+rVV10 single point, 22 runs: from 48 s (18 atoms, 144 k-points) to 1.9 min (36 atoms, 72 k-points) on 16 vCPUs (AMD EPYC), summing to 29 min.", "Our DFT code, r²SCAN DFPT permittivity and Born charges with their ground state (9 atoms, 225 k-points, 1,024-point k-mesh for the field's response in a reduced basis): 6.1 min on 16 vCPUs (AMD EPYC).", "Our DFT code, r²SCAN DFPT permittivity and Born charges with their ground state (9 atoms, 784 k-points, 1,936-point k-mesh for the density and further k-points of its own for the field's response): 2.5 min on 16 vCPUs (AMD EPYC).", "phonopy, phonon spectrum and thermal properties from given force constants (9 atoms): 2 s on 4 vCPUs (Intel Xeon).", "phonopy, phonon density of states from given force constants (9 atoms): 2 s on 4 vCPUs (Intel Xeon).", "phonopy, phonon dispersion from given force constants (9 atoms): 1 s on 4 vCPUs (Intel Xeon).", "Together these used 26 vCPU-hours."]}}